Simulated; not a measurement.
{"formula": "YF3", "space_group": "Cmcm", "property": "dielectric response", "method": {"name": "r²SCAN perturbation theory, at 0 K", "program": "dft", "known_error": "In our tests against measurements, in r²SCAN, electronic permittivities of main-group and closed-shell compounds were typically 4% too high (65 crystals), and static ones under 20 were 4% off (85, mostly measured at room temperature)."}, "notes": ["The indices and the reflectance, at normal incidence, hold well below the gap and above the vibrations, and the polarisability is by Clausius and Mossotti's relation. A single permittivity is a mean over directions, and the single index and the reflectance follow from the mean electronic permittivity. The principal indices are listed lowest first, and the birefringence is their spread.", "Tensors have x along a and y in the plane of a and b, and a Born tensor is that of the atom at its site's listed position, with a row for each direction of the field. An element's sites are numbered in the structure's order.", "The listed frequencies are harmonic, at Γ and transverse, with each degenerate set given once. Stability away from Γ wasn't calculated.", "The remaining notes are on the crystal's structure and ground state.", "The gap of a halide in r²SCAN is typically 25 to 35% too narrow, by our tests."], "values": {"static_permittivity": 9.52, "electronic_permittivity": 2.57, "ionic_permittivity": 6.95, "refractive_index": 1.6, "principal_refractive_indices": [1.562, 1.612, 1.633], "birefringence": 0.071, "reflectance_below_the_gap": 0.054, "electronic_polarisability_Å3_per_formula_unit": 3.92, "static_permittivity_tensor": [[10.3, 0, 0], [0, 8.56, 0], [0, 0, 9.7]], "electronic_permittivity_tensor": [[2.67, 0, 0], [0, 2.44, 0], [0, 0, 2.6]], "born_charges_e": [{"site": "Y", "mean": 3.75, "tensor": [[4.02, 0, 0], [0, 3.38, 0], [0, 0, 3.86]]}, {"site": "F1", "mean": -1.25, "tensor": [[-1.29, 0, 0], [0, -1.71, 0], [0, 0, -0.74]]}, {"site": "F2", "mean": -1.25, "tensor": [[-1.36, 0, 0], [0, -0.83, -0.01], [0, 0.02, -1.56]]}], "infrared_active_frequencies_cm-1": [208, 230, 233, 246, 308, 311, 375, 466], "permittivity_that_each_adds": [0.8, 0.71, 1.92, 2.38, 0.16, 0.85, 0.12, 0.0], "other_optical_frequencies_cm-1": [90, 135, 192, 248, 265, 270, 284, 337, 378, 380, 382, 401, 422], "highest_polar_longitudinal_frequency_cm-1": 506}, "measured": ["Measured on YF3 (Pnma): electronic permittivity 2.289 (along a, 295 K, polarized infrared reflectance).", "Measured on YF3 (Pnma): electronic permittivity 2.453 (along c, 295 K, polarized infrared reflectance).", "Measured on YF3 (Pnma): highest zone-centre phonon 514 cm⁻¹ (295 K, polarized Raman).", "Measured on YF3 (Pnma): refractive index 1.46 (at 2500 nm).", "Measured on YF3 (Pnma): static permittivity 8.573 (along a, 295 K, polarized infrared reflectance).", "Measured on YF3 (Pnma): static permittivity 9.723 (along b, 295 K, polarized infrared reflectance)."], "structure": {"cell": {"a": 3.588, "b": 7.747, "c": 6.886}, "sites": [["Y", "4c", 0, 0.2511, 0.25], ["F", "4c", 0, 0.5506, 0.25], ["F", "8f", 0, 0.1565, 0.5663]], "relaxed_in": "r²SCAN", "starting_structure": "a calculated one from the Open Quantum Materials Database"}, "ground_state": {"method": "r²SCAN", "program": "dft", "energy_above_hull_meV_per_atom": 27, "magnetic_order": "none"}, "notes_on_the_results": {"notes": ["Of the 6.95 that the ions add to the mean permittivity, 2.38 comes from the vibration at 246 cm⁻¹ (kinetic energy 64% F and 36% Y), 1.92 from that at 233 cm⁻¹ (61% F and 39% Y) and 0.85 from that at 311 cm⁻¹ (87% F and 13% Y). The lowest vibration that adds 0.1 or more is at 208 cm⁻¹ (84% F and 16% Y), and adds 0.80. The polar vibrations' mean frequency, weighted by what each adds and taken over inverse squares, is 243 cm⁻¹.", "The lowest optical vibration's kinetic energy is 91% Y, and the highest one's 100% F.", "The structure's symmetry forbids piezoelectricity.", "The remaining notes are on the crystal's structure and ground state.", "The crystal lies 27 meV per atom above another structure of this formula, a measured one (COD 4124705) in space group Pnma."]}, "run_times": {"this_property": ["r²SCAN DFPT Γ-point phonons, permittivity and Born charges with their ground state (8 atoms, 120 k-points, further k-points of its own for the field's response): 11 s on 16 vCPUs (AMD EPYC)."]}}